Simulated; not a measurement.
{"material": "amorphous Al₀.₅Si₀.₅O₁.₅N₀.₁₇ on 4H-SiC", "family": "amorphous insulators on GaN and silicon carbide", "design": {"channel": "4H-SiC", "host": "Al", "guest": "Si", "share": 0.5, "nitrogen": 0.1}, "what": "one cell of amorphous Al₀.₅Si₀.₅O₁.₅N₀.₁₇", "formula": "Al23N7O70Si23", "method": "Quenched from the melt with the learned potential PET-MAD, which also gave the vibrations, and relaxed with its cell in r²SCAN (our DFT code). The gap with vibrations is from one snapshot, so its difference from the gap at rest is noisy. A gap is at Γ. It passes over one filled level for every 20 anions, and up to as many empty ones that are spread over fewer than ten atoms. The optical permittivity is from r²SCAN in VASP.", "check_against_measurements": {"summary": "Barriers for holes were compared with 18 photoemission values from three groups, mostly of simple oxides on GaN. A change of insulator within one group's values was 0.63 eV off, against 1.03 eV for predicting no change, but among the metal oxides alone it was hardly better than predicting no change. Barriers for electrons failed the same check (1.6 eV off, no better than no change), and oxynitrides, the interface's own dipole and the other properties are unchecked.", "properties": {"barrier for holes": {"bar": "missed, with an error in a change of 0.63 eV, where 0.5 was allowed and predicting no change gives 1.03", "least_change_taken_as_resolved": "0.65 eV"}}, "failed": {"barrier for electrons": "an error in a change of 1.63 eV, against a bar of 0.50 and 1.60 for predicting no change"}}, "known_limit": "Against 12 measured cases on GaN and SiC, ten of this method's conduction edges were within about 0.8 eV, as often high as low. MgO's was about 3 eV too low, and that of an oxide of Al and Ti 1.5 eV too high. So a change in the barrier for electrons between insulators was no better than predicting none.", "caveats": ["By our own rule, a cell is partly crystallised if its cations' strongest Bragg peak is over half a perfect crystal's. Glassy ones have 0.15 to 0.4 of it, and some lie between.", "The hybrid's gaps of these glasses can miss those of real films by about 2 eV either way. Silica's is 9.9 eV against a measured 8.9 (Afanas'ev and Stesmans, 2000), and MgO's barriers on GaN are 2.3 eV for holes and 0.1 for electrons, against a measured 1.2 and 2.8 (Supardan and colleagues, 2019)."], "quench_ps": 13.8, "partly_crystallised": false, "density_g_cm3": 2.401, "optical_permittivity_zz": 2.394, "gap_ev": {"r2scan": 4.416, "hse06": 5.467, "dielectric_dependent_pbe0": 7.842, "dielectric_dependent_pbe0_with_vibrations": 7.353}, "cations": {"Al": {"anions_around": 4.174, "median_bond_angstrom": 1.802}, "Si": {"anions_around": 4.0, "median_bond_angstrom": 1.626}}, "largest_force_left_ev_angstrom": 0.026, "structure_from_learned_potential": {"lattice_angstrom": [[12.025, 0.0, 0.0], [0.0, 12.025, 0.0], [0.0, 0.0, 12.025]], "sites_fractional": [["O", 0.7118, 0.754, 0.7375], ["O", 0.8757, 0.8146, 0.6019], ["O", 0.1802, 0.4901, 0.4709], ["Si", 0.3401, 0.0481, 0.9318], ["Si", 0.3617, 0.6619, 0.8759], ["Al", 0.8241, 0.027, 0.8199], ["Al", 0.1774, 0.4985, 0.7701], ["O", 0.6889, 0.3382, 0.7018], ["N", 0.5508, 0.3612, 0.5089], ["O", 0.2376, 0.6865, 0.5639], ["Si", 0.5594, 0.1131, 0.0554], ["Al", 0.4029, 0.8824, 0.7415], ["Si", 0.6691, 0.6038, 0.4647], ["Si", 0.2464, 0.3388, 0.1691], ["O", 0.8627, 0.7894, 0.3861], ["O", 0.9292, 0.733, 0.8035], ["Al", 0.9505, 0.528, 0.5852], ["O", 0.8122, 0.346, 0.9638], ["Al", 0.0899, 0.8649, 0.2029], ["O", 0.1254, 0.0062, 0.2403], ["O", 0.256, 0.2785, 0.4508], ["Al", 0.7876, 0.2406, 0.7403], ["Al", 0.3384, 0.1579, 0.3572], ["O", 0.0171, 0.2581, 0.9467], ["Al", 0.3315, 0.8425, 0.0783], ["Si", 0.1858, 0.1856, 0.5274], ["Al", 0.5616, 0.0558, 0.795], ["Si", 0.7834, 0.0785, 0.1349], ["O", 0.8722, 0.1723, 0.0941], ["O", 0.8411, 0.9583, 0.1301], ["O", 0.6451, 0.1255, 0.4813], ["O", 0.1706, 0.3741, 0.0682], ["Al", 0.9967, 0.745, 0.3944], ["O", 0.5546, 0.9493, 0.343], ["O", 0.4921, 0.0832, 0.9341], ["O", 0.0227, 0.6358, 0.4879], ["O", 0.2396, 0.6375, 0.8084], ["Al", 0.9423, 0.2854, 0.586], ["O", 0.3306, 0.9517, 0.8412], ["O", 0.4172, 0.84, 0.1951], ["O", 0.3581, 0.7389, 0.9806], ["O", 0.7332, 0.5783, 0.3522], ["Al", 0.5829, 0.7648, 0.8023], ["Si", 0.3813, 0.0758, 0.6122], ["Si", 0.5061, 0.4541, 0.4097], ["Si", 0.6232, 0.4193, 0.621], ["O", 0.1951, 0.8028, 0.1173], ["Si", 0.9984, 0.8431, 0.8426], ["O", 0.8435, 0.1654, 0.8669], ["O", 0.8262, 0.1991, 0.5936], ["O", 0.5473, 0.2374, 0.0981], ["O", 0.3532, 0.0282, 0.2849], ["O", 0.9316, 0.3153, 0.7321], ["O", 0.7727, 0.7764, 0.0297], ["Si", 0.7866, 0.8217, 0.4884], ["O", 0.8561, 0.602, 0.6557], ["Si", 0.1446, 0.5965, 0.5394], ["Al", 0.6741, 0.5291, 0.2286], ["Si", 0.4647, 0.9528, 0.2445], ["O", 0.6983, 0.5151, 0.5615], ["O", 0.7473, 0.4325, 0.1545], ["O", 0.0242, 0.9618, 0.5102], ["N", 0.3024, 0.997, 0.0544], ["O", 0.2054, 0.083, 0.4395], ["O", 0.0487, 0.8923, 0.7242], ["Al", 0.6708, 0.0276, 0.3721], ["O", 0.3633, 0.9446, 0.6143], ["O", 0.2826, 0.1596, 0.8882], ["O", 0.3201, 0.502, 0.6843], ["O", 0.1041, 0.8007, 0.9124], ["O", 0.878, 0.0112, 0.6761], ["O", 0.255, 0.2037, 0.2182], ["Si", 0.8345, 0.7169, 0.7125], ["O", 0.1912, 0.3975, 0.2797], ["N", 0.1068, 0.823, 0.3466], ["O", 0.4684, 0.2324, 0.3269], ["Si", 0.4254, 0.4579, 0.7662], ["Al", 0.2887, 0.2468, 0.7762], ["O", 0.4626, 0.1168, 0.7075], ["O", 0.4136, 0.5351, 0.8787], ["Al", 0.079, 0.4794, 0.0227], ["O", 0.4166, 0.1295, 0.4924], ["O", 0.2657, 0.1581, 0.6394], ["N", 0.4255, 0.7286, 0.7563], ["O", 0.7635, 0.5629, 0.9761], ["O", 0.0894, 0.543, 0.6537], ["Al", 0.3208, 0.6522, 0.6753], ["Al", 0.0419, 0.3334, 0.8275], ["O", 0.5358, 0.582, 0.443], ["Si", 0.8895, 0.236, 0.9765], ["Al", 0.4951, 0.318, 0.2046], ["Al", 0.745, 0.0773, 0.5927], ["Al", 0.1189, 0.9665, 0.3933], ["N", 0.9899, 0.8041, 0.102], ["O", 0.1753, 0.3382, 0.7578], ["O", 0.6892, 0.0826, 0.0339], ["Si", 0.6888, 0.6689, 0.0206], ["Al", 0.5355, 0.2193, 0.4622], ["O", 0.5368, 0.4899, 0.7003], ["O", 0.9463, 0.4754, 0.0734], ["Si", 0.8182, 0.4577, 0.0442], ["O", 0.5613, 0.4326, 0.2826], ["N", 0.9018, 0.9245, 0.9089], ["O", 0.7493, 0.9528, 0.4859], ["O", 0.5446, 0.9086, 0.7813], ["O", 0.5189, 0.0255, 0.1457], ["Al", 0.2475, 0.0614, 0.1767], ["Si", 0.9684, 0.9282, 0.6239], ["O", 0.689, 0.733, 0.5063], ["O", 0.0745, 0.4711, 0.8727], ["O", 0.3732, 0.3738, 0.1571], ["Si", 0.2498, 0.4072, 0.3968], ["O", 0.5954, 0.7042, 0.9301], ["O", 0.4056, 0.3292, 0.7835], ["Si", 0.1, 0.742, 0.0353], ["Si", 0.8748, 0.8622, 0.0418], ["O", 0.0639, 0.2127, 0.558], ["O", 0.7355, 0.0899, 0.2597], ["N", 0.6982, 0.0874, 0.7428], ["O", 0.6367, 0.6362, 0.1396], ["O", 0.9371, 0.4082, 0.5166], ["O", 0.1272, 0.6144, 0.0377], ["O", 0.374, 0.4505, 0.3928]]}, "structure_after_r2scan": {"lattice_angstrom": [[12.209, 0.004, -0.225], [0.004, 12.005, 0.318], [-0.225, 0.318, 11.739]], "sites_fractional": [["O", 0.7115, 0.7465, 0.7293], ["O", 0.8763, 0.8163, 0.598], ["O", 0.1832, 0.5074, 0.4476], ["Si", 0.3443, 0.0418, 0.9326], ["Si", 0.363, 0.66, 0.8809], ["Al", 0.8256, 0.0244, 0.8215], ["Al", 0.1755, 0.5004, 0.7684], ["O", 0.6851, 0.3351, 0.7114], ["N", 0.5487, 0.3648, 0.5113], ["O", 0.232, 0.6929, 0.5575], ["Si", 0.5598, 0.1121, 0.0577], ["Al", 0.4037, 0.8821, 0.7421], ["Si", 0.6699, 0.6049, 0.4646], ["Si", 0.2541, 0.3421, 0.1566], ["O", 0.8578, 0.8029, 0.3754], ["O", 0.9238, 0.7304, 0.8085], ["Al", 0.9515, 0.5323, 0.5731], ["O", 0.8118, 0.3386, 0.9701], ["Al", 0.0997, 0.8692, 0.207], ["O", 0.1284, 0.0124, 0.233], ["O", 0.2512, 0.2923, 0.4495], ["Al", 0.79, 0.241, 0.7387], ["Al", 0.3398, 0.1595, 0.3527], ["O", 0.0156, 0.2572, 0.9523], ["Al", 0.3324, 0.8348, 0.0861], ["Si", 0.1818, 0.1957, 0.522], ["Al", 0.5653, 0.052, 0.7954], ["Si", 0.7832, 0.0687, 0.1382], ["O", 0.8764, 0.1583, 0.0995], ["O", 0.8358, 0.9464, 0.1348], ["O", 0.6414, 0.1288, 0.4816], ["O", 0.1771, 0.373, 0.049], ["Al", 0.9887, 0.7552, 0.3787], ["O", 0.5502, 0.9471, 0.3581], ["O", 0.4922, 0.0782, 0.9353], ["O", 0.0179, 0.6382, 0.4712], ["O", 0.2403, 0.6375, 0.8104], ["Al", 0.9401, 0.2886, 0.5809], ["O", 0.3374, 0.9457, 0.8447], ["O", 0.4182, 0.836, 0.2081], ["O", 0.3591, 0.7328, 0.9882], ["O", 0.741, 0.5682, 0.3621], ["Al", 0.5858, 0.7608, 0.7951], ["Si", 0.3759, 0.0827, 0.6155], ["Si", 0.5068, 0.4587, 0.403], ["Si", 0.616, 0.4202, 0.6292], ["O", 0.1983, 0.7962, 0.1283], ["Si", 0.9946, 0.8384, 0.8464], ["O", 0.847, 0.1615, 0.869], ["O", 0.8237, 0.2036, 0.5918], ["O", 0.5481, 0.237, 0.0943], ["O", 0.3532, 0.0278, 0.2886], ["O", 0.9312, 0.3161, 0.7299], ["O", 0.7823, 0.765, 0.0316], ["Si", 0.7861, 0.8265, 0.4811], ["O", 0.8637, 0.6045, 0.6483], ["Si", 0.1427, 0.6031, 0.5239], ["Al", 0.6845, 0.5175, 0.2359], ["Si", 0.4617, 0.9507, 0.2538], ["O", 0.6881, 0.5235, 0.5773], ["O", 0.7577, 0.4225, 0.1653], ["O", 0.0178, 0.9767, 0.5075], ["N", 0.3048, 0.9898, 0.0578], ["O", 0.2017, 0.0942, 0.4359], ["O", 0.0445, 0.8905, 0.7262], ["Al", 0.663, 0.0306, 0.3756], ["O", 0.3553, 0.9519, 0.6147], ["O", 0.2801, 0.1518, 0.8873], ["O", 0.3163, 0.5055, 0.6869], ["O", 0.0999, 0.7943, 0.9211], ["O", 0.8753, 0.0102, 0.6753], ["O", 0.2613, 0.2061, 0.2117], ["Si", 0.8344, 0.7133, 0.7087], ["O", 0.1993, 0.4045, 0.2615], ["N", 0.1052, 0.8336, 0.3574], ["O", 0.4681, 0.2346, 0.3231], ["Si", 0.4211, 0.4571, 0.7741], ["Al", 0.2828, 0.2494, 0.7778], ["O", 0.4634, 0.1187, 0.709], ["O", 0.4135, 0.5324, 0.887], ["Al", 0.0773, 0.4776, 0.0203], ["O", 0.412, 0.138, 0.4932], ["O", 0.2639, 0.1651, 0.6397], ["N", 0.4241, 0.7276, 0.7566], ["O", 0.7665, 0.5551, 0.9778], ["O", 0.0928, 0.5412, 0.6406], ["Al", 0.3151, 0.6564, 0.6746], ["Al", 0.04, 0.3365, 0.8291], ["O", 0.5401, 0.5864, 0.4283], ["Si", 0.8913, 0.2301, 0.9803], ["Al", 0.4984, 0.32, 0.1971], ["Al", 0.7455, 0.0789, 0.594], ["Al", 0.114, 0.9776, 0.3943], ["N", 0.9943, 0.7986, 0.117], ["O", 0.1711, 0.3419, 0.7623], ["O", 0.6867, 0.0811, 0.0355], ["Si", 0.6966, 0.6611, 0.0212], ["Al", 0.5329, 0.2236, 0.4649], ["O", 0.5305, 0.4852, 0.7079], ["O", 0.9504, 0.4633, 0.0761], ["Si", 0.8223, 0.4476, 0.05], ["O", 0.5642, 0.4307, 0.2791], ["N", 0.9046, 0.92, 0.9139], ["O", 0.7484, 0.9564, 0.4869], ["O", 0.5459, 0.9054, 0.7782], ["O", 0.5199, 0.0252, 0.1542], ["Al", 0.2503, 0.0629, 0.1718], ["Si", 0.9643, 0.932, 0.6212], ["O", 0.6915, 0.7353, 0.4955], ["O", 0.0685, 0.4767, 0.8668], ["O", 0.3782, 0.3775, 0.143], ["Si", 0.2521, 0.4189, 0.385], ["O", 0.6017, 0.7001, 0.9284], ["O", 0.3989, 0.3282, 0.7943], ["Si", 0.0998, 0.7359, 0.0498], ["Si", 0.8778, 0.855, 0.0494], ["O", 0.0621, 0.2195, 0.5544], ["O", 0.7362, 0.0828, 0.2622], ["N", 0.6993, 0.0836, 0.7441], ["O", 0.6467, 0.6269, 0.1421], ["O", 0.9325, 0.4138, 0.5077], ["O", 0.1244, 0.6077, 0.054], ["O", 0.3763, 0.4578, 0.3823]]}, "run_times": ["r²SCAN and HSE06 on the channel's crystal in our DFT code (8 atoms): 8 s on 16 vCPUs (Intel Xeon).", "melt, quench and vibrations of the glass with PET-MAD, 6 runs (123 atoms): 2,632 to 2,763 s each on 4 vCPUs (AMD EPYC).", "r²SCAN relaxation of the glass in our DFT code, 6 runs (123 atoms): 181 to 323 s each on 16 vCPUs (AMD EPYC, Intel Xeon).", "levels of the glass in our DFT code, once with HSE06 and twice with dielectric-dependent PBE0, 6 runs (123 atoms): 155 to 327 s each on 16 vCPUs (AMD EPYC).", "melt and quench of the insulator on the channel with PET-MAD, 10 runs (292 atoms): 1,118 to 3,068 s each on 16 vCPUs (AMD EPYC).", "r²SCAN relaxation of the stack in our DFT code, 10 runs (388 atoms): 164 to 486 s each on 16 vCPUs (AMD EPYC, Intel Xeon)."]}